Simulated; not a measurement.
{"formula": "AuPCl4", "space_group": "P2_1/c", "property": "Mössbauer parameters", "of": {"nucleus": "197Au"}, "method": {"name": "r²SCAN+rVV10", "program": "dft", "known_error": "Those of linear gold(I) were 11 to 38% too small, and those of square-planar gold(III) up to 1.9 mm/s off, most of all where the measured one is near zero."}, "notes": ["Spin–orbit coupling is left out, which can move the gradients at and beside Au. In our tests it moved some heavy elements' by next to nothing, and Bi's in Bi₂Se₃ by over half.", "The line was fitted to shifts from −1.47 to +2.45 mm/s, so one outside that range may be further off.", "The remaining notes are on the crystal's structure and ground state.", "In a crystal of molecules, the gap in r²SCAN+rVV10 was typically 35 to 45% narrower than by G₀W₀ in our tests.", "With spin–orbit coupling a gap in r²SCAN+rVV10 is usually too narrow, so it needn't be nearer the real one than the gap without."], "structure": {"cell": {"a": 7.231, "b": 14.439, "c": 5.997, "beta": 96.12}, "sites": [["Au", "4e", 0.0437, 0.2355, 0.0247], ["P", "4e", 0.2606, 0.1281, 0.031], ["Cl", "4e", 0.1772, 0.65, 0.9797], ["Cl", "4e", 0.1976, 0.0139, 0.8467], ["Cl", "4e", 0.3457, 0.0765, 0.3363], ["Cl", "4e", 0.4966, 0.1718, 0.9159]], "relaxed_in": "r²SCAN+rVV10", "starting_structure": "a measured one from the Crystallography Open Database"}, "values": {"sites": {"Au": {"isomer_shift_mm_per_s": null, "quadrupole_splitting_mm_per_s": -5.35, "Vzz_1e21_V_per_m2": -49.4, "asymmetry": 0.36, "Vzz_axis": "along its bonds to Cl and P"}}}, "ground_state": {"method": "r²SCAN+rVV10", "program": "dft", "energy_above_hull_meV_per_atom": 0, "magnetic_order": "none"}, "notes_on_the_results": {"notes": ["The parameters are for atoms at rest. Velocities are for the γ ray of 77.3 keV. The splitting has the sign of eQVzz, for the ground level's tabulated quadrupole moment Q of +547 mb (Stone, IAEA, INDC(NDS)-0833, 2021).", "At Au the isomer shift comes out as +2.97 mm/s.", "By Löwdin's projections in the DFT code, Au's d orbitals hold 9.61 electrons, and dxy + dx²−y² − (dxz + dyz)/2 − dz² is +0.28, with z along the axis of Vzz. These counts move charge from anions to cations, so they compare only between sites with like neighbours, and to about 0.03 electron. A positive imbalance makes Vzz more positive, but uneven p orbitals, which aren't counted, often outweigh it.", "The isomer shift is against a source in Pt, from the density at the nucleus by a straight line that is fitted to the measured shifts of 12 sites. It misses those by nearly a fifth of their range, so the shift isn't given as a value."]}, "run_times": {"this_property": ["r²SCAN+rVV10 single point with electric field gradients (24 atoms, 60 k-points): 59 s on 4 vCPUs (Intel Xeon).", "r²SCAN+rVV10 single point (24 atoms, 60 k-points): 14 s on 16 vCPUs (AMD EPYC).", "Together these used 7.7 vCPU-minutes."]}}